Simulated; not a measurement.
{"formula": "K2Pd2NpSe4", "space_group": "C2/m", "property": "Mössbauer parameters", "of": {"nucleus": "237Np"}, "method": {"name": "r²SCAN+rVV10", "program": "dft", "known_error": "In our tests its isomer shifts missed 6 measured ones by 6 mm/s on average, of a range of 92."}, "notes": ["The parameters are for atoms at rest. They are calculated with harder PAW data than usual. Velocities are for the γ ray of 59.54 keV. The coupling is eQVzz, for the ground level's tabulated quadrupole moment Q of +3886 mb (Stone, IAEA, INDC(NDS)-0833, 2021).", "The isomer shift is against NpAl₂, from the density at the nucleus by a straight line that is fitted to the measured shifts of 6 sites. So few sites, of which only one is in a metal, make the known error itself unsure. The one of Np(VI) was missed by 16 mm/s when it was left out of the fit. We haven't compared this nucleus's calculated couplings with measured ones.", "Spin–orbit coupling is left out, which can move the gradients at and beside Np. In our tests it moved some heavy elements' by next to nothing, and Bi's in Bi₂Se₃ by over half.", "The gradients are those of the magnetic state, whose order, uneven filling of the orbitals or slight distortion can give a site a gradient or an asymmetry that the structure's symmetry forbids.", "The remaining notes are on the crystal's structure and ground state.", "A partly filled 5f shell has several states in r²SCAN, and a calculation can end in one that is up to 0.1 eV per atom above the lowest, with another gap and another ranking of the magnetic orders. In our tests, r²SCAN's volumes for metals with moments on uranium, plutonium or americium ran from 6% too small to 15% too large.", "The ground state's moments on neptunium are the spins alone, without the orbital moments that spin–orbit coupling brings. The real moments on neptunium, and their order, may be quite different, and in many such metals they vanish.", "DFT can miss strong correlation in the 5f bands of neptunium, so the real states at the Fermi level may be quite different.", "r²SCAN+rVV10 can give a metal moments that are too large, or that the real one lacks, and can choose the wrong order."], "values": {"sites": {"Np": {"isomer_shift_mm_per_s": 5, "quadrupole_coupling_mm_per_s": null}}}, "structure": {"cell": {"a": 15.046, "b": 4.114, "c": 7.806, "beta": 109.96}, "sites": [["K", "4i", 0.1311, 0, 0.5711], ["Pd", "4i", 0.3106, 0, -0.0069], ["Np", "2a", 0, 0, 0], ["Se", "4i", 0.198, 0, 0.1906], ["Se", "4i", 0.4857, 0, 0.2416]], "relaxed_in": "r²SCAN+rVV10", "starting_structure": "a calculated one from the Alexandria database"}, "ground_state": {"method": "r²SCAN+rVV10", "program": "dft", "energy_above_hull_meV_per_atom": 66, "magnetic_order": "ferromagnetic", "kind_of_order_is_decided_in_this_method": false}, "notes_on_the_results": {"notes": ["At Np the calculation gives a quadrupole coupling eQVzz of +16.34 mm/s, from Vzz = +8.35 at 44° to its shortest bond (to Se) and η = 0.65, with Vzz in 10²¹ V/m².", "No quadrupole coupling is given as a value, since the f shell may be partly filled, and this calculation can't be relied on for which of its orbitals are filled.", "No hyperfine field is given, since at Np it usually comes mostly from the 5f electrons' orbital moment, which needs spin–orbit coupling."]}, "run_times": {"this_property": ["r²SCAN+rVV10 single point with electric field gradients, 2 runs (18 atoms, spin-polarised, 800 eV cutoff): 14 min (240 k-points) and 35 min (448 k-points) on 32 vCPUs (Intel Xeon)."]}}